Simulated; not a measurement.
{"subject": "A step of wet etching: the Ge–Si bond of Ge(OSiH₃)(SiH₃)₂–SiH₃, attacked in water by F⁻, with 3 further water molecules", "context": "The cluster is a free molecule that stands for one site of SiGe under its native oxide, with no lattice to hold it. The etchant is met in ammonium fluoride and buffered HF. Clusters and etchants are crossed systematically, so this needn't be a workable etch, and one step's rate isn't a film's etch rate.", "cluster_smiles": "[SiH3][O][Ge:1]([SiH3])([SiH3])[SiH3:2]", "etchant_smiles": "[F-:3]", "numbered_atoms": "1 is the centre, 2 leaves it, and 3 or an atom like it attacks. Protons on N, O, S and halogens are free to move, so the names are of the starting forms.", "total_charge": -1, "method": {"search": "A learned potential (OrbMol-v2), with a correction for the solvent that we fitted to DFT, searched at random for the complexes, intermediates and saddles, with protons passing directly or by way of the other molecules. It kept only paths on which the named etchant breaks the named bond, though a water may bind the centre too, and which leave the cluster's other bonds whole. So an attack by another of the molecules, on another bond or on a capping group may be faster. Most of that search ran on a quicker network that we taught to copy the potential, which then refined the lowest. All structures are closed shells, so no path by way of radicals, or of the solid's own electrons and holes, was searched.", "structures_and_vibrations": "B3LYP-D4 in PySCF, in a C-PCM continuum of water with SMD's radii (but at least 2 Å for metals), then converged the lowest candidates, followed each saddle downhill to both its ends by relaxations in short steps, and gave the vibrations, by differences of its forces. Its basis is def2-SVP on H to F, and def2-TZVP on heavier atoms without the main groups' f functions, with diffuse functions on N, chalcogens and halogens. Every structure, vibration and energy here is from DFT or beyond. ", "energies": "Final energies are single points by PySCF, in the def2-TZVPD basis with density fitting, in SMD's continuum of water at 25 °C, with SMD18's radii for Br and I and at least 2 Å for each metal. Elements past Kr have def2's scalar-relativistic core potentials, and there is no other relativity, no spin–orbit coupling and no counterpoise correction. The second continuum is C-PCM, with 1.2 times the van der Waals radii (1.32 Å for H, and at least 2.4 Å for metals) and no surface tensions. The values in a vacuum are on the same structures. There most ions with two or more negative charges don't bind their last electrons, which only the basis holds in. CCSD(T) is a composite estimate of its basis limit in a vacuum, with ωB97M-V's solvation energy added: Hartree–Fock in quadruple zeta, MP2's correlation extrapolated from triple and quadruple zeta (both by PySCF), and Psi4's DLPNO-CCSD(T) less its local MP2 in triple zeta, with its normal cut-offs, but for a tight one on pairs and looser ones on triples. The bases are jun-cc-pV(n+d)Z for H, B to F and Al to Cl, cc-pwCVnZ for the d block, and aug-cc-pwCVnZ less its highest diffuse shell for the heavier p block, with core potentials from Cu on. The d block's outer cores and the heavier p block's d shells are correlated, and other cores are frozen. On 14 small reactions of ours, the local approximation was 0.014 eV (0.6% of their mean size) from canonical CCSD(T) on average, and at most 0.04 eV (3%), and bound every complex a little too weakly.", "charges_and_bond_orders": "Charges, Wiberg's bond orders (both in intrinsic atomic orbitals) and frontier levels are ωB97M-V's in SMD. Atoms are numbered by their lines in that point's own structure, and angles are in degrees.", "free_energies": "A free energy adds to each method's energy the zero-point and thermal terms of a rigid rotor and harmonic oscillator, with Grimme's free-rotor entropy for soft modes, at 1 mol/L. Each state is the lowest arrangement that was found for it, with no symmetry number or entropy of conformers, so values are for one bond. Changes of conformer and of hydrogen bonds, the moves of protons away from an intermediate's centre or within the reactants' and products' complexes, and a metal's uptake of water are all taken to be fast.", "barriers_and_rates": "The barrier is the largest rise in free energy along the path, from the separate reactants, their complex, or any intermediate that is reached before that rise's top. B3LYP-D4, with estimated thermal terms, judges which minima off the path are so reached. But where such a minimum seemed deep enough to raise the barrier, and its way in lay within about 30 kJ/mol of that top, ωB97M-V at 25 °C settles it for all methods. Every method's barrier is along the path that is lowest by ωB97M-V, which needn't be its own lowest. Rates are Eyring's, with no tunnelling or recrossing. The continuum is that of pure water at 25 °C at every temperature, which is a rough stand-in for a hot or concentrated bath, and its own entropy is counted in the energy. Bringing molecules together costs a gas's entropy here, so a barrier from the separate reactants probably grows too fast with temperature, by roughly 15 kJ/mol in 100 K, and these rates give no reliable activation energy."}, "known_errors": "These calculations missed their check against measurements, in every method. On 31 measured rates of molecules in water, ωB97M-V's barriers are 13 kJ/mol (17%) off on average, which is over a hundredfold in rate. It orders 49 of 53 clearly different pairs of molecules' rates rightly, but its differences are about as far off as the measured ones are large. Against 19 etch rates of Si, Ge and their compounds, each taken as one site's barrier, it's 27 kJ/mol (30%) off, and orders only 16 of 21 clear pairs rightly, so it doesn't predict selectivities. Its 22 activation energies are 30 kJ/mol (51%) too low on average. No molecule tested an oxidation, fluoride's attack on Si, or any bond of Si or Ge but Si–O, and nothing tested HfO₂, ZrO₂, a low-k film or any III–V compound but AlN. For bonds of Ge, ωB97M-V rightly makes SiGe slower than Si in TMAH, but with a barrier 40 kJ/mol (46%) too high. That of Ge in H₂O₂ is 57 (83%) too high, which wrongly makes it slower than Si there, though it really etches far faster. In our own tests, three new searches in place of the one, with an earlier and less thorough way of following them up, moved 102 barriers by 4 kJ/mol (6%) on average, 13 of them by over 10, and by at most 26. Converging and vibrating the structures again in a triple-zeta basis on every atom moved 21 smaller cases' barriers by 1.2 kJ/mol (1.4%) on average, and by at most 4. The forces leave out the grid's response. Adding it, on a finer grid, moved 34 structures' free energies by 0.3 kJ/mol on average (0.4% of a typical barrier), and by at most 3.", "separate_reactants": {"about": "The zero of every level is the cluster alone at 1 mol/L, and the etchant together with its waters at 1 mol/L, each in the continuum.", "cluster": {"centre": "Ge3", "centre's_charge": 0.31, "centre's_neighbours": [{"atoms": "Ge3–Si6", "group": "SiH₃, which leaves", "length_ang": 2.404, "bond_order": 0.96, "charge": 0.43}, {"atoms": "Ge3–O2", "group": "O(Si)", "length_ang": 1.848, "bond_order": 0.69, "charge": -0.98, "hydrogen_bonds_accepted": 0, "angle_from_the_leaving_atom": 106}, {"atoms": "Ge3–Si4", "group": "SiH₃", "length_ang": 2.397, "bond_order": 0.97, "charge": 0.45, "angle_from_the_leaving_atom": 114}, {"atoms": "Ge3–Si5", "group": "SiH₃", "length_ang": 2.403, "bond_order": 0.96, "charge": 0.43, "angle_from_the_leaving_atom": 114}], "highest_filled_eV": -9.372, "lowest_empty_eV": 0.672}, "etchant_with_its_waters": {"molecules": "F⁻ + 3 H₂O", "highest_filled_eV": -11.043, "imaginary_modes_counted_as_real_per_cm": ["44i"]}}, "mechanism": "associative: the centre takes a new group, and the bond breaks afterwards", "lowest_path_found": [{"point": "the reactants' complex", "molecules": "GeSi₄H₁₂O + F⁻ + 3 H₂O", "free_energy_at_25_C_kJ_per_mol": {"ωB97M-V": 11.4, "PBE0-D3(BJ)": 20.4, "r²SCAN-D4": 13.7, "LC-ωPBE-D3(BJ)": 17.2, "ωB97M-V in C-PCM": 18.7}, "energy_without_thermal_terms_by_ωB97M-V_kJ_per_mol": -51.5, "centre": "Ge3", "centre's_charge": 0.32, "centre's_neighbours": [{"atoms": "Ge3–Si6", "group": "SiH₃, which leaves", "length_ang": 2.392, "bond_order": 0.96, "charge": 0.44}, {"atoms": "Ge3–O2", "group": "O(Si)", "length_ang": 1.89, "bond_order": 0.61, "charge": -1.01, "hydrogen_bonds_accepted": 0, "angle_from_the_leaving_atom": 103}, {"atoms": "Ge3–Si4", "group": "SiH₃", "length_ang": 2.392, "bond_order": 0.96, "charge": 0.43, "angle_from_the_leaving_atom": 115}, {"atoms": "Ge3–Si5", "group": "SiH₃", "length_ang": 2.387, "bond_order": 0.97, "charge": 0.46, "angle_from_the_leaving_atom": 116}], "imaginary_modes_counted_as_real_per_cm": ["7i"]}, {"point": "held point 1", "what": "No lower saddle was found for this part, in which Ge3–F7 forms. In its place this is the structure relaxed with Ge3–F7 held apart, from which DFT falls to the bonded side when it's let go.", "force_left_on_that_bond_eV_per_ang": 0.12, "free_energy_at_25_C_kJ_per_mol": {"ωB97M-V": 49.9, "PBE0-D3(BJ)": 56.5, "r²SCAN-D4": 52.1, "LC-ωPBE-D3(BJ)": 53.4, "ωB97M-V in C-PCM": 53.8}, "energy_without_thermal_terms_by_ωB97M-V_kJ_per_mol": -18.6, "centre": "Ge3", "centre's_charge": 0.3, "centre's_neighbours": [{"atoms": "Ge3–Si6", "group": "SiH₃, which leaves", "length_ang": 2.401, "bond_order": 0.96, "charge": 0.46}, {"atoms": "Ge3–O2", "group": "O(Si)", "length_ang": 1.874, "bond_order": 0.65, "charge": -0.96, "hydrogen_bonds_accepted": 1, "angle_from_the_leaving_atom": 103}, {"atoms": "Ge3–Si4", "group": "SiH₃", "length_ang": 2.398, "bond_order": 0.97, "charge": 0.45, "angle_from_the_leaving_atom": 116}, {"atoms": "Ge3–Si5", "group": "SiH₃", "length_ang": 2.404, "bond_order": 0.96, "charge": 0.43, "angle_from_the_leaving_atom": 113}, {"atoms": "Ge3–F7", "group": "F", "length_ang": 3.366, "bond_order": 0, "charge": -0.74, "hydrogen_bonds_accepted": 2, "angle_from_the_leaving_atom": 63}]}, {"point": "intermediate 1", "what": "an adduct", "molecules": "GeSi₄H₁₂OF⁻ + 3 H₂O", "free_energy_at_25_C_kJ_per_mol": {"ωB97M-V": 20.2, "PBE0-D3(BJ)": 29.9, "r²SCAN-D4": 22.6, "LC-ωPBE-D3(BJ)": 26.0, "ωB97M-V in C-PCM": 23.8}, "energy_without_thermal_terms_by_ωB97M-V_kJ_per_mol": -43.5, "centre": "Ge3", "centre's_charge": 0.32, "centre's_neighbours": [{"atoms": "Ge3–Si6", "group": "SiH₃, which leaves", "length_ang": 2.384, "bond_order": 0.97, "charge": 0.46}, {"atoms": "Ge3–O2", "group": "O(Si)", "length_ang": 1.934, "bond_order": 0.55, "charge": -0.99, "hydrogen_bonds_accepted": 1, "angle_from_the_leaving_atom": 100}, {"atoms": "Ge3–Si4", "group": "SiH₃", "length_ang": 2.385, "bond_order": 0.96, "charge": 0.44, "angle_from_the_leaving_atom": 117}, {"atoms": "Ge3–Si5", "group": "SiH₃", "length_ang": 2.39, "bond_order": 0.96, "charge": 0.44, "angle_from_the_leaving_atom": 115}, {"atoms": "Ge3–F7", "group": "F", "length_ang": 2.391, "bond_order": 0.15, "charge": -0.67, "hydrogen_bonds_accepted": 2, "angle_from_the_leaving_atom": 80}]}, {"point": "saddle 1", "what": "Between the two ends of its descents, Ge3–O10 forms and Ge3–Si6 breaks.", "unstable_mode_per_cm": "78i", "that_mode_mostly_changes": ["Ge3–Si6", "Ge3–O10"], "free_energy_at_25_C_kJ_per_mol": {"ωB97M-V": 131.8, "PBE0-D3(BJ)": 143.1, "r²SCAN-D4": 134.9, "LC-ωPBE-D3(BJ)": 155.3, "ωB97M-V in C-PCM": 128.9}, "energy_without_thermal_terms_by_ωB97M-V_kJ_per_mol": 74.2, "note": "By ωB97M-V, with the thermal terms, it lies under a neighbouring minimum, and so is no barrier from that side.", "centre": "Ge3", "centre's_charge": 0.79, "centre's_neighbours": [{"atoms": "Ge3–Si6", "group": "SiH₃, which leaves", "length_ang": 3.211, "bond_order": 0.25, "charge": -0.22}, {"atoms": "Ge3–O2", "group": "O(Si)", "length_ang": 1.879, "bond_order": 0.6, "charge": -1.01, "hydrogen_bonds_accepted": 0, "angle_from_the_leaving_atom": 172}, {"atoms": "Ge3–Si4", "group": "SiH₃", "length_ang": 2.38, "bond_order": 0.95, "charge": 0.45, "angle_from_the_leaving_atom": 79}, {"atoms": "Ge3–Si5", "group": "SiH₃", "length_ang": 2.384, "bond_order": 0.94, "charge": 0.44, "angle_from_the_leaving_atom": 79}, {"atoms": "Ge3–F7", "group": "F", "length_ang": 1.863, "bond_order": 0.51, "charge": -0.59, "hydrogen_bonds_accepted": 1, "angle_from_the_leaving_atom": 80}, {"atoms": "Ge3–O10", "group": "OH₂", "length_ang": 2.904, "bond_order": 0.07, "charge": -0.79, "hydrogen_bonds_accepted": 0, "angle_from_the_leaving_atom": 104}], "other_imaginary_modes_counted_as_real_per_cm": ["6i"]}, {"point": "intermediate 2", "what": "an intermediate with the bond broken and a new group on the centre", "molecules": "GeSi₃H₁₁O₂F + SiH₃⁻ + 2 H₂O", "free_energy_at_25_C_kJ_per_mol": {"ωB97M-V": 139.5, "PBE0-D3(BJ)": 152.1, "r²SCAN-D4": 144.3, "LC-ωPBE-D3(BJ)": 162.9, "ωB97M-V in C-PCM": 131.4}, "energy_without_thermal_terms_by_ωB97M-V_kJ_per_mol": 69.7, "centre": "Ge3", "centre's_charge": 0.86, "centre's_neighbours": [{"atoms": "Ge3–Si6", "group": "SiH₃, which leaves", "length_ang": 3.995, "bond_order": 0, "charge": -0.3}, {"atoms": "Ge3–O2", "group": "O(Si)", "length_ang": 1.836, "bond_order": 0.69, "charge": -0.95, "hydrogen_bonds_accepted": 1, "angle_from_the_leaving_atom": 139}, {"atoms": "Ge3–Si4", "group": "SiH₃", "length_ang": 2.397, "bond_order": 0.94, "charge": 0.42, "angle_from_the_leaving_atom": 68}, {"atoms": "Ge3–Si5", "group": "SiH₃", "length_ang": 2.396, "bond_order": 0.94, "charge": 0.43, "angle_from_the_leaving_atom": 68}, {"atoms": "Ge3–F7", "group": "F", "length_ang": 1.88, "bond_order": 0.49, "charge": -0.65, "hydrogen_bonds_accepted": 0, "angle_from_the_leaving_atom": 128}, {"atoms": "Ge3–O8", "group": "OH₂", "length_ang": 2.432, "bond_order": 0.19, "charge": -0.77, "hydrogen_bonds_accepted": 0, "angle_from_the_leaving_atom": 57}], "imaginary_modes_counted_as_real_per_cm": ["68i"]}, {"point": "saddle 2", "what": "Between the two ends of its descents, H23 moves from O8 to Si6.", "unstable_mode_per_cm": "994i", "that_mode_mostly_changes": ["O8–H23", "Si6–H23"], "free_energy_at_25_C_kJ_per_mol": {"ωB97M-V": 144.8, "PBE0-D3(BJ)": 152.1, "r²SCAN-D4": 134.9, "LC-ωPBE-D3(BJ)": 162.8, "ωB97M-V in C-PCM": 137.0}, "energy_without_thermal_terms_by_ωB97M-V_kJ_per_mol": 87.7, "centre": "Ge3", "centre's_charge": 0.86, "centre's_neighbours": [{"atoms": "Ge3–Si6", "group": "SiH₃, which leaves", "length_ang": 4.145, "bond_order": 0, "charge": -0.07}, {"atoms": "Ge3–O2", "group": "O(Si)", "length_ang": 1.849, "bond_order": 0.66, "charge": -0.95, "hydrogen_bonds_accepted": 1, "angle_from_the_leaving_atom": 65}, {"atoms": "Ge3–Si4", "group": "SiH₃", "length_ang": 2.394, "bond_order": 0.94, "charge": 0.42, "angle_from_the_leaving_atom": 71}, {"atoms": "Ge3–Si5", "group": "SiH₃", "length_ang": 2.391, "bond_order": 0.94, "charge": 0.43, "angle_from_the_leaving_atom": 139}, {"atoms": "Ge3–F7", "group": "F", "length_ang": 1.985, "bond_order": 0.37, "charge": -0.69, "hydrogen_bonds_accepted": 0, "angle_from_the_leaving_atom": 130}, {"atoms": "Ge3–O8", "group": "OH₂", "length_ang": 2.048, "bond_order": 0.43, "charge": -0.78, "hydrogen_bonds_accepted": 0, "angle_from_the_leaving_atom": 46}], "other_changing_bonds": [{"atoms": "Si6–H23", "length_ang": 1.897, "bond_order": 0.48}, {"atoms": "O8–H23", "length_ang": 1.188, "bond_order": 0.44}]}, {"point": "the products' complex", "molecules": "GeSi₃H₁₀O₂F⁻ + SiH₄ + 2 H₂O", "free_energy_at_25_C_kJ_per_mol": {"ωB97M-V": 5.7, "PBE0-D3(BJ)": 32.7, "r²SCAN-D4": 13.9, "LC-ωPBE-D3(BJ)": 19.8, "ωB97M-V in C-PCM": 8.4}, "energy_without_thermal_terms_by_ωB97M-V_kJ_per_mol": -51.4, "centre": "Ge3", "centre's_charge": 0.87, "centre's_neighbours": [{"atoms": "Ge3–Si6", "group": "SiH₄, which leaves", "length_ang": 4.033, "bond_order": 0, "charge": 0.58}, {"atoms": "Ge3–O2", "group": "O(Si)", "length_ang": 1.869, "bond_order": 0.61, "charge": -1.0, "hydrogen_bonds_accepted": 0}, {"atoms": "Ge3–Si4", "group": "SiH₃", "length_ang": 2.395, "bond_order": 0.93, "charge": 0.39}, {"atoms": "Ge3–Si5", "group": "SiH₃", "length_ang": 2.388, "bond_order": 0.94, "charge": 0.42}, {"atoms": "Ge3–F7", "group": "F", "length_ang": 2.356, "bond_order": 0.17, "charge": -0.67, "hydrogen_bonds_accepted": 2}, {"atoms": "Ge3–O10", "group": "OH", "length_ang": 1.833, "bond_order": 0.71, "charge": -0.89, "hydrogen_bonds_accepted": 0}]}], "barrier": {"at_25_C_kJ_per_mol": {"ωB97M-V": 144.8, "PBE0-D3(BJ)": 152.1, "r²SCAN-D4": 144.3, "LC-ωPBE-D3(BJ)": 162.9, "ωB97M-V in C-PCM": 137.0}, "range_over_the_methods_kJ_per_mol": 25.9, "that_range_as_percent_of_ωB97M-V's_barrier": 18, "by_ωB97M-V_it_runs": "from the separate reactants to saddle 2", "its_parts_by_ωB97M-V_kJ_per_mol": {"energy_in_a_vacuum": 13.8, "the_continuum": 74.0, "zero_point_energy": -3.7, "thermal_enthalpy": -3.3, "minus_T_times_entropy": 64.0}, "the_same_rise_by_the_structures'_B3LYP-D4_kJ_per_mol": 158.2}, "rates": [{"celsius": 25, "barrier_by_ωB97M-V_kJ_per_mol": 144.8, "log10_of_the_rate_per_second_with_1_mol_per_L_of_etchant": {"ωB97M-V": -12.6, "PBE0-D3(BJ)": -13.9, "r²SCAN-D4": -12.5, "LC-ωPBE-D3(BJ)": -15.8, "ωB97M-V in C-PCM": -11.2}, "log10_of_the_dilute_rate_constant_from_the_separate_reactants_by_ωB97M-V_L_per_mol_s": -12.6}, {"celsius": 80, "barrier_by_ωB97M-V_kJ_per_mol": 155.9, "log10_of_the_rate_per_second_with_1_mol_per_L_of_etchant": {"ωB97M-V": -10.2, "PBE0-D3(BJ)": -11.3, "r²SCAN-D4": -10.1, "LC-ωPBE-D3(BJ)": -12.9, "ωB97M-V in C-PCM": -9.0}}], "net_reaction": {"about": "That bond's reaction with the neutral reagent, between separate molecules in the continuum with no explicit water, each at 1 mol/L but for water, which is pure. Against eight measured equilibria, ωB97M-V's net reactions are 28 kJ/mol (109%) too favourable for the four in which HF replaces a borate's OH, and 6 (47%) off on average for the rest. Against the NBS tables (Wagman et al., J. Phys. Chem. Ref. Data 11, Suppl. 2, 1982), ωB97M-V in SMD hydrates a lone HF 14 kJ/mol (43%) too weakly, and a water 4 kJ/mol (16%) too strongly, which by itself makes the side with HF too high.", "smiles": "F + [SiH3][O][Ge]([SiH3])([SiH3])[SiH3] >> [F][Ge]([SiH3])([SiH3])[O][SiH3] + [SiH4]", "free_energy_at_25_C_kJ_per_mol": {"ωB97M-V": -55.4, "PBE0-D3(BJ)": -35.5, "r²SCAN-D4": -52.0, "LC-ωPBE-D3(BJ)": -42.8, "CCSD(T)": -43.5, "ωB97M-V in C-PCM": -54.7}, "energy_without_thermal_terms_by_ωB97M-V_kJ_per_mol": -45.2}, "other_saddles_or_held_points": {"about": "These are the structures' own B3LYP-D4 energies, with no thermal terms, above the reactants' complex. None is on the paths above.", "list": [{"between": ["the reactants' complex", "an adduct"], "is_a_saddle": true, "energy_kJ_per_mol": 58.0, "changing_bonds_ang": ["Ge–O 2.19", "F–H 1.11", "O–H 1.35", "O–H 1.11", "O–H 1.25"]}, {"between": ["an intermediate with the bond broken and a new group on the centre", "a side reaction's product"], "is_a_saddle": true, "energy_kJ_per_mol": 126.7, "changing_bonds_ang": ["Ge–Si 3.30"]}, {"between": ["intermediate 2", "a side reaction's product"], "is_a_saddle": true, "energy_kJ_per_mol": 135.9, "changing_bonds_ang": ["Ge–F 1.84", "Ge–O 3.33"]}, {"between": ["the products' complex", "an intermediate with the bond broken and a new group on the centre"], "is_a_saddle": true, "energy_kJ_per_mol": 139.6, "changing_bonds_ang": ["Ge–O 2.17", "Si–H 1.90", "O–H 1.18"]}]}, "starts_in_the_search": 8412, "series": ["Ge–SiH₃, with SiH₃ or OSiH₃ on the centre, in which what changes is the number of OSiH₃ groups on the centre", "Ge(OSiH₃)(SiH₃)₂–SiH₃ with each etchant"], "structures_ang": {"the separate cluster": ["Si 0.336 2.557 1.020", "O -0.371 1.078 1.018", "Ge -0.177 -0.430 -0.033", "Si -1.514 -2.044 1.130", "Si -1.039 0.169 -2.195", "Si 2.171 -0.946 -0.047", "H 1.813 2.440 1.153", "H 0.043 3.295 -0.238", "H -0.200 3.324 2.171", "H -2.918 -1.567 1.206", "H -0.985 -2.236 2.505", "H -1.470 -3.336 0.399", "H -0.219 1.256 -2.787", "H -0.996 -1.019 -3.085", "H -2.444 0.635 -2.061", "H 2.930 0.129 -0.736", "H 2.665 -1.077 1.348", "H 2.375 -2.229 -0.767"], "the reactants' complex": ["Si 3.192 2.500 0.386", "O 2.093 1.833 -0.619", "Ge 0.672 0.630 -0.294", "Si -0.686 1.784 1.304", "Si -0.270 0.421 -2.477", "Si 1.778 -1.316 0.550", "F -1.273 -0.994 0.066", "O -1.746 -2.066 2.421", "O -3.739 -0.278 -0.511", "O -1.334 -3.281 -1.241", "H 3.015 2.005 1.780", "H 3.063 3.982 0.402", "H 4.574 2.165 -0.053", "H -0.853 0.985 2.543", "H -2.026 2.085 0.741", "H -0.036 3.074 1.669", "H -0.221 -0.990 -2.938", "H -1.684 0.876 -2.481", "H 0.490 1.255 -3.447", "H 1.246 -1.698 1.883", "H 3.234 -1.040 0.694", "H 1.615 -2.465 -0.377", "H -1.550 -1.649 1.543", "H -0.882 -2.132 2.852", "H -2.802 -0.526 -0.301", "H -3.661 0.358 -1.236", "H -1.291 -2.413 -0.764", "H -0.918 -3.105 -2.097"], "held point 1": ["Si 0.665 -1.339 3.307", "O 0.973 -0.877 1.762", "Ge -0.106 -0.317 0.337", "Si 0.599 1.963 0.103", "Si -2.364 -0.664 1.085", "Si 0.539 -1.806 -1.433", "F -1.509 0.169 -2.684", "O -2.563 1.847 -1.082", "O 0.203 1.388 -4.129", "O 3.608 -0.684 0.934", "H -0.438 -0.527 3.888", "H 1.899 -1.138 4.105", "H 0.274 -2.771 3.376", "H 2.033 2.026 0.499", "H -0.176 2.848 1.009", "H 0.475 2.446 -1.292", "H -2.867 0.480 1.884", "H -3.256 -0.906 -0.073", "H -2.368 -1.878 1.947", "H -0.622 -2.557 -1.967", "H 1.247 -1.099 -2.526", "H 1.484 -2.791 -0.836", "H -2.147 1.195 -1.729", "H -2.262 2.717 -1.380", "H -0.459 0.905 -3.542", "H 0.761 1.882 -3.511", "H 2.681 -0.762 1.254", "H 3.698 0.250 0.694"], "intermediate 1": ["Si 2.113 2.126 -1.762", "O 1.900 0.773 -0.866", "Ge 0.262 -0.114 -0.349", "Si -0.494 1.336 1.388", "Si -1.013 -0.111 -2.370", "Si 1.146 -2.231 0.300", "F -1.734 -1.209 0.385", "O -1.992 -2.314 2.732", "O -4.146 -0.267 0.092", "O 3.478 0.531 1.368", "H 2.538 1.799 -3.149", "H 3.164 2.975 -1.142", "H 0.851 2.913 -1.842", "H -0.516 0.622 2.690", "H -1.859 1.843 1.098", "H 0.416 2.508 1.519", "H -1.371 -1.501 -2.752", "H -2.262 0.676 -2.200", "H -0.235 0.492 -3.488", "H 1.016 -2.418 1.768", "H 2.585 -2.346 -0.061", "H 0.407 -3.324 -0.383", "H -1.866 -1.891 1.840", "H -1.095 -2.416 3.081", "H -3.217 -0.609 0.188", "H -4.095 0.371 -0.635", "H 3.079 1.146 2.000", "H 2.940 0.640 0.547"], "saddle 1": ["Si 2.975 0.265 -2.367", "O 1.980 -0.624 -1.425", "Ge 0.418 -0.180 -0.479", "Si -0.952 -2.085 -0.876", "Si 1.201 1.204 1.297", "Si -2.371 0.790 0.784", "F -0.106 1.047 -1.778", "O -0.875 -1.603 2.971", "O -1.373 3.464 -1.694", "O 1.456 -2.034 1.501", "H 2.473 0.372 -3.765", "H 4.312 -0.384 -2.409", "H 3.143 1.648 -1.839", "H -1.483 -2.650 0.383", "H -2.074 -1.661 -1.751", "H -0.169 -3.134 -1.589", "H 0.721 2.586 1.052", "H 2.691 1.217 1.303", "H 0.713 0.726 2.608", "H -3.107 1.214 -0.474", "H -2.359 2.127 1.505", "H -3.541 0.152 1.522", "H -1.245 -0.973 2.318", "H -1.481 -2.361 2.938", "H -0.906 2.602 -1.717", "H -2.246 3.244 -1.335", "H 1.539 -2.959 1.227", "H 0.665 -2.010 2.088"], "intermediate 2": ["Si 2.561 1.738 -0.379", "O 1.605 1.046 0.777", "Ge 0.744 -0.575 0.739", "Si 1.801 -2.193 -0.679", "Si -1.449 -0.511 1.702", "Si -1.916 -2.511 -1.527", "F 1.566 -1.169 2.322", "O -0.167 0.341 -1.321", "O -1.571 2.615 -0.621", "O -0.126 3.016 1.690", "H 1.809 2.767 -1.138", "H 3.708 2.390 0.300", "H 3.069 0.706 -1.317", "H 1.671 -1.883 -2.119", "H 1.206 -3.517 -0.377", "H 3.243 -2.224 -0.309", "H -1.843 -1.909 1.995", "H -2.456 0.144 0.842", "H -1.338 0.232 2.987", "H -1.654 -3.426 -2.723", "H -1.878 -3.600 -0.458", "H -3.437 -2.451 -1.670", "H -0.788 -0.426 -1.501", "H -0.734 1.126 -1.120", "H -2.487 2.384 -0.406", "H -1.142 2.795 0.251", "H 0.535 2.307 1.519", "H -0.532 2.788 2.540"], "saddle 2": ["Si 1.865 1.372 1.467", "O 0.515 0.712 0.790", "Ge 0.168 -1.078 0.483", "Si 1.838 -2.280 -0.741", "Si -1.784 -1.856 1.625", "Si 1.187 1.095 -2.897", "F 1.222 -1.459 2.121", "O -0.817 -0.551 -1.234", "O -3.081 0.987 -0.809", "O -1.781 2.108 1.304", "H 1.924 2.783 1.008", "H 1.810 1.377 2.951", "H 3.099 0.677 1.028", "H 1.484 -2.459 -2.170", "H 2.000 -3.619 -0.116", "H 3.128 -1.553 -0.644", "H -2.009 -0.981 2.804", "H -1.546 -3.244 2.095", "H -2.996 -1.837 0.768", "H 2.594 1.034 -2.336", "H 1.475 0.851 -4.365", "H 0.980 2.597 -2.914", "H -0.096 0.080 -1.936", "H -1.630 -0.002 -1.103", "H -3.792 0.407 -0.499", "H -2.728 1.423 0.007", "H -0.942 1.611 1.139", "H -2.085 1.804 2.173"], "the products' complex": ["Si 2.072 2.391 -1.241", "O 1.543 0.853 -1.120", "Ge 0.719 -0.106 0.257", "Si -1.344 1.045 0.648", "Si 0.857 -2.342 -0.571", "Si -0.708 0.415 -3.479", "F -0.145 -1.320 2.081", "O -2.389 -2.656 1.975", "O -0.234 -0.094 4.392", "O 1.999 0.303 1.504", "H 1.195 3.331 -0.488", "H 3.455 2.542 -0.712", "H 2.082 2.797 -2.670", "H -2.475 0.095 0.494", "H -1.542 2.165 -0.308", "H -1.352 1.594 2.028", "H 1.463 -2.376 -1.929", "H -0.500 -2.935 -0.647", "H 1.698 -3.156 0.344", "H -0.676 1.853 -3.129", "H -1.727 0.199 -4.539", "H -1.094 -0.387 -2.292", "H -2.943 -2.174 1.345", "H 0.613 -0.026 -3.983", "H -0.550 0.797 4.182", "H -0.216 -0.561 3.515", "H -1.538 -2.142 1.999", "H 1.737 -0.104 2.345"]}, "run_times": ["search by a learned potential (OrbMol-v2) plus a model of solvation (28 atoms): 936 s on 32 vCPUs (AMD EPYC).", "convergence of saddles, with the descents to their ends, by B3LYP-D4 in C-PCM water, in PySCF, 9 runs (28 atoms): 101 to 1,815 s each on 16 vCPUs (AMD EPYC, Intel Xeon).", "relaxation of the lowest candidates by B3LYP-D4 in C-PCM water, in PySCF, 4 runs (28 atoms): 386 to 520 s each on 16 vCPUs (AMD EPYC).", "vibrations by B3LYP-D4 in C-PCM water, in PySCF, 7 runs (28 atoms): 527 to 809 s each on 32 vCPUs (AMD EPYC, Intel Xeon).", "search by a learned potential (OrbMol-v2) plus a model of solvation, 3 runs (10 to 18 atoms): 31 to 205 s each on 16 vCPUs (AMD EPYC, Intel Xeon).", "relaxation of the lowest candidates by B3LYP-D4 in C-PCM water, in PySCF, 2 runs (15 to 18 atoms): 111 to 174 s each on 8 vCPUs (AMD EPYC).", "vibrations by B3LYP-D4 in C-PCM water, in PySCF, 2 runs (15 to 18 atoms): 183 to 286 s each on 16 vCPUs (AMD EPYC).", "relaxation of the lowest candidates by B3LYP-D4 in C-PCM water, in PySCF, 3 runs (2 to 10 atoms): 12 to 149 s each on 4 vCPUs (AMD EPYC, Intel Xeon).", "vibrations by B3LYP-D4 in C-PCM water, in PySCF, 3 runs (2 to 10 atoms): 7 to 75 s each on 4 vCPUs (AMD EPYC, Intel Xeon).", "search by a learned potential (OrbMol-v2) plus a model of solvation, 2 runs (2 to 5 atoms): 11 to 16 s each on 4 vCPUs (AMD EPYC).", "def2-TZVPD single points in PySCF, in four functionals in SMD water, and in ωB97M-V also in C-PCM and a vacuum, 12 runs (2 to 28 atoms): 11 to 1,741 s each on 4 vCPUs (AMD EPYC, Intel Xeon)."]}